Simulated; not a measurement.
{"formula": "TaPdPt2", "space_group": "Pmmn", "property": "relaxed structure and formation energy", "method": {"name": "r²SCAN", "program": "our DFT code", "known_error": "On alloys and other crystals with few anions or none in our tests, it missed measured formation enthalpies by 0.05 eV per atom and volumes by 1.5% on average. Its competing phases and elements may have used any of our builds. Put on one zero, their energies agreed within 0.13 meV per atom in nine of ten, but about one magnetic run in fifty ended in another state."}, "notes": ["A learned potential took the relaxation's first steps, and DFT finished it. No distortion of lower symmetry was looked for, except any that an order of spins or orbitals brings, so the crystal may be unstable against one.", "The values with spin–orbit coupling rest on a further run, with no atom moved. All the others leave it out. In our tests on six compounds, our DFT code and VASP differed by 0.01 eV per atom on average in the coupling's effect on the formation energy.", "The hull is built from a list of measured and predicted phases of these elements, in the same method. Most of those were relaxed by a learned potential and then loosely by DFT, which in a few left the potential's cell as it was.", "In our tests the cohesive energies of 22 transition metals missed by 0.4 eV per atom on average, and a compound carries its elements' errors in proportion.", "The states at the Fermi level are averaged over about 0.1 eV.", "The formation energy is relative to bcc Ta, fcc Pd (ferromagnetic in r²SCAN, unlike the real metal; the moments lower that metal by about 10 meV per Pd atom) and fcc Pt."], "structure": {"origin_choice": 2, "cell": {"a": 4.572, "b": 5.551, "c": 4.865}, "sites": [["Ta", "2a", 0.25, 0.25, 0.163], ["Pd", "2b", 0.25, 0.75, 0.1651], ["Pt", "4e", 0.25, 0.0003, 0.6719]], "relaxed_in": "r²SCAN", "before_relaxation": {"source": "a calculated one from the Alexandria database", "space_group": "Pmmn", "origin_choice": 2, "cell": {"a": 4.6, "b": 5.594, "c": 4.908}, "sites": [["Ta", "2a", 0.25, 0.25, 0.1639], ["Pd", "2b", 0.25, 0.75, 0.1641], ["Pt", "4e", 0.25, 0.0002, 0.6714]]}}, "values": {"formation_energy_eV_per_atom": -0.725, "energy_above_hull_meV_per_atom": 0, "cohesive_energy_eV_per_atom": 6.58, "band_gap_eV": 0.0, "states_at_fermi_level_per_eV_per_atom": 0.41, "unenhanced_sommerfeld_coefficient_mJ_per_K2_per_mol_of_atoms": 0.96, "density_g_per_cm3": 18.22, "volume_Å3_per_atom": 15.43, "magnetic_order": "none", "formation_energy_with_spin_orbit_eV_per_atom": -0.715, "band_gap_with_spin_orbit_eV": 0.0, "states_at_fermi_level_with_spin_orbit_per_eV_per_atom": 0.42, "dimensions_of_bonding": 3, "is_polar": false, "nearest_neighbours_Å": {"Ta–Pt": 2.76, "Pd–Pt": 2.77}, "neighbours": {"Ta": "8 Pt (2 at 2.76, 4 at 2.79 and 2 at 2.84 Å) and 4 Pd (2 at 2.78 and 2 at 2.79 Å) [anticuboctahedron]", "Pd": "8 Pt (2 at 2.77, 4 at 2.79 and 2 at 2.83 Å) and 4 Ta (2 at 2.78 and 2 at 2.79 Å) [anticuboctahedron]", "Pt": "4 Ta (1 at 2.76, 2 at 2.79 and 1 at 2.84 Å), 4 Pt (1 at 2.77, 1 at 2.78 and 2 at 2.83 Å) and 4 Pd (1 at 2.77, 2 at 2.79 and 1 at 2.83 Å) [anticuboctahedron]"}, "shortest_distances_of_other_pairs_Å": {"Ta–Ta": 3.93, "Pd–Pd": 3.94}, "lowest_mixture_of_other_formulas": [{"formula": "TaPt3", "space_group": "P2_1/m", "share_of_atoms": 0.5, "formation_energy_eV_per_atom": -0.769, "structure_is_from": "the Materials Project"}, {"formula": "TaPd2Pt", "space_group": "I-4m2", "share_of_atoms": 0.5, "formation_energy_eV_per_atom": -0.613, "structure_is_by_analogy": true}], "energy_above_that_mixture_meV_per_atom": -34}, "notes_on_the_results": {"notes": ["Another structure of this formula, one from our own calculations in space group P2_1/m, lies 5 meV per atom below the crystal, which counts as a tie, and has nearly the same volume.", "The relaxed crystal is itself among the listed phases, one from Alexandria.", "No lower state came from starting with parallel or opposed spins."]}, "run_times": {"relaxation_and_ground_state": ["The learned potential PET-MAD, first guess at the structure, which DFT may not use (8 atoms): 13 s on 4 vCPUs (AMD EPYC).", "Our DFT code, r²SCAN single point, 7 runs (8 atoms): from 10 s (72 k-points, spin-polarised) to 24 s (756 k-points) on 4 vCPUs (AMD EPYC), summing to 2.0 min.", "Our DFT code, r²SCAN single point, 4 runs (16 atoms, 128 k-points, spin-polarised, light settings): 10 to 14 s each on 16 vCPUs (AMD EPYC), summing to 49 s.", "Our DFT code, r²SCAN relaxation, 2 runs (8 atoms): 7 s (300 k-points, 4 steps) and 7 s (756 k-points, 3 steps) on 16 vCPUs (AMD EPYC).", "Our DFT code, r²SCAN single point with band energies (8 atoms, 360 k-points, bands at 308 k-points): 8 s on 16 vCPUs (AMD EPYC).", "Our DFT code, r²SCAN single point with density of states (8 atoms, 192 k-points, 1,536-point k-mesh for the density of states): 11 s on 16 vCPUs (AMD EPYC).", "Our DFT code, r²SCAN+SOC single point with density of states (8 atoms, 192 k-points, 1,536-point k-mesh for the density of states): 27 s on 16 vCPUs (AMD EPYC).", "Together these used 38 vCPU-minutes."]}}